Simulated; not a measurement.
{"formula": "CuGaI4", "space_group": "I-4", "property": "Seebeck coefficient against doping and temperature", "of": {"carriers": "electrons"}, "method": {"name": "Boltzmann equation at a constant relaxation time, on r²SCAN's bands with spin–orbit coupling and without rVV10", "program": "The DFT code and BoltzTraP2 26.3.1", "known_error": "In our only tests with gaps over 1 eV in r²SCAN, on three oxides and TiCoSb, whose gaps reach 2.2 eV, it fell short of all 14 measured coefficients, typically by a third."}, "notes": ["BoltzTraP2 interpolated the bands from 137 k-points that symmetry leaves distinct, and misses further points near the edges by about 1 meV.", "Each mass is that of one parabolic band with as many electrons and the same conductivity or Seebeck coefficient.", "The values without an axis are for grains of all orientations side by side.", "While one sign of carrier conducts, the coefficient depends on how the relaxation time changes with energy, and not on its length. The second set of values has scattering in proportion to the density of states, which in doped crystals missed measurements by more, nearly always falling short, and sometimes had the wrong sign.", "The highest power factor is sought among the dopings of 10¹⁷ to 10²¹ per cm³ that give the coefficient the carriers' own sign, and leave the Fermi level within 0.5 eV of the gap.", "Doping only moves the Fermi level in the static crystal's bands, which is crude at 10²¹ per cm³. Phonon drag and polarons are left out, and whether the crystal can be so doped or so heated isn't calculated.", "The remaining notes are on the crystal's structure and ground state.", "r²SCAN+rVV10 puts Cu's and Ag's filled d levels too high, so such a compound's gap is typically 1 to 2 eV too narrow, and can close.", "With spin–orbit coupling a gap in r²SCAN+rVV10 is usually too narrow, so it needn't be nearer the real one than the gap without."], "caution": "Some of these results are doubtful; see the notes after them.", "values": {"net_doping_per_cm3": [1e+18, 1e+19, 1e+20, 1e+21], "seebeck_coefficient_microvolt_per_K": {"300 K": [-517, -325, -170, -65], "600 K": [-656, -459, -271, -113], "900 K": [-716, -518, -323, -140]}, "seebeck_coefficient_with_scattering_by_density_of_states_microvolt_per_K": {"300 K": [-418, -224, -67, -16], "600 K": [-540, -343, -160, -42], "900 K": [-617, -419, -228, -75]}, "seebeck_coefficient_by_axis_microvolt_per_K": {"a": {"300 K": [-526, -334, -179, -72], "600 K": [-668, -471, -282, -119], "900 K": [-725, -527, -331, -146]}, "c": {"300 K": [-491, -298, -136, -14], "600 K": [-602, -405, -215, -58], "900 K": [-661, -463, -268, -92]}}, "conductivity_over_relaxation_time_1e18_per_ohm_m_s": {"300 K": [0.03, 0.29, 2.8, 20], "600 K": [0.023, 0.23, 2.2, 17], "900 K": [0.018, 0.18, 1.8, 15]}, "conductivity_over_relaxation_time_by_axis_1e18_per_ohm_m_s": {"a": {"300 K": [0.033, 0.33, 3.2, 27], "600 K": [0.029, 0.28, 2.8, 23], "900 K": [0.023, 0.23, 2.3, 20]}, "c": {"300 K": [0.022, 0.22, 1.8, 6.4], "600 K": [0.013, 0.12, 1.1, 5.3], "900 K": [0.0076, 0.075, 0.7, 4.2]}}, "undoped_seebeck_coefficient_microvolt_per_K": {"900 K": -190}, "undoped_seebeck_coefficient_with_scattering_by_density_of_states_microvolt_per_K": {"900 K": -352}, "undoped_seebeck_coefficient_by_axis_microvolt_per_K": {"a": {"900 K": -357}, "c": {"900 K": 373}}, "undoped_conductivity_over_relaxation_time_1e18_per_ohm_m_s": {"900 K": 0.00015}, "undoped_conductivity_over_relaxation_time_by_axis_1e18_per_ohm_m_s": {"a": {"900 K": 0.00017}, "c": {"900 K": 0.0001}}, "undoped_carriers_of_each_sign_per_cm3": {"900 K": 4800000000000000.0}, "fermi_level_above_the_conduction_band_bottom_eV": {"300 K": [-0.08, -0.02, 0.06, 0.19], "600 K": [-0.25, -0.13, 0.0, 0.17], "900 K": [-0.44, -0.27, -0.08, 0.13]}, "conductivity_mass_in_electron_masses": {"300 K": [0.95, 0.96, 1.0, 1.4], "600 K": [1.2, 1.2, 1.3, 1.6], "900 K": [1.6, 1.6, 1.6, 1.9]}, "seebeck_mass_in_electron_masses": {"300 K": [1.2, 1.2, 1.6, 2.2], "600 K": [1.8, 1.8, 1.9, 2.1], "900 K": [1.9, 1.9, 1.9, 1.9]}, "highest_power_factor_over_relaxation_time_1e10_W_per_m_K2_s": {"300 K": 10, "600 K": 24, "900 K": 30}, "doping_at_that_power_factor_per_cm3": {"300 K": 4e+20, "600 K": 5e+20, "900 K": 6e+20}, "seebeck_coefficient_at_that_power_factor_microvolt_per_K": {"300 K": -103, "600 K": -152, "900 K": -176}, "gap_of_these_bands_eV": 1.75}, "structure": {"cell": {"a": 6.07, "c": 11.472}, "sites": [["Cu", "2a", 0, 0, 0], ["Ga", "2c", 0, 0.5, 0.25], ["I", "8g", 0.2439, 0.2492, 0.3772]], "relaxed_in": "r²SCAN+rVV10", "starting_structure": "a measured one from the Crystallography Open Database"}, "ground_state": {"method": "r²SCAN+rVV10", "program": "dft", "energy_above_hull_meV_per_atom": 0, "magnetic_order": "none"}, "notes_on_the_results": {"notes": ["The bands have a gap of 1.75 eV, against a gap of 1.91 eV without spin–orbit coupling.", "Within 0.3 eV of their bottom, the conduction bands have minima at the zone-boundary point k = (0, 0, 1) (one valley), at the zone-boundary point k = (0.5, 0.5, 0) (2 valleys, 0.07 eV higher) and at Γ (one valley, 0.14 eV higher). Here k is in the reciprocal axes of the conventional cell. Valleys with a barrier of under 15 meV between them count as one.", "The undoped values hang on the gap, and the coefficient above all on the assumption that electrons and holes have the same relaxation time. At 900 K they hold only for a perfect crystal, since a real one's defects can outnumber so few carriers. At 900 K the coefficient can be tens of μV/K off, since the sums count no state over 18 kT from the Fermi level. At 300 and 600 K the gap is too wide for the sums to give them."]}, "run_times": {"this_property": ["r²SCAN single point, 2 runs (6 atoms): 9 s (4×4×4 k-mesh) and 11 s (200 k-points) on 4 vCPUs (AMD EPYC).", "r²SCAN single point with band energies, 2 runs (6 atoms, 4×4×4 k-mesh): 9 s (bands at 12 k-points) and 17 s (bands at 62 k-points) on 4 vCPUs (AMD EPYC).", "r²SCAN+SOC single point with band energies, 3 runs (6 atoms, 4×4×4 k-mesh): from 14 s (bands at 27 k-points) to 29 s (bands at 112 k-points) on 16 vCPUs (Intel Xeon), summing to 58 s.", "BoltzTraP2, band interpolation and Boltzmann transport (6 atoms, 12 bands, 137 irreducible k-points): 6 s on 4 vCPUs (Intel Xeon).", "BoltzTraP2, band interpolation and search for valleys (6 atoms, 12 bands, 137 irreducible k-points): 3 s on 4 vCPUs (AMD EPYC).", "Together these used 19 vCPU-minutes."]}}